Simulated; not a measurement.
{"series": "ZrO2 with n In on cation sites and n Nb on cation sites, in a cell of 32 formula units, stress-free", "what_changes": "the number n", "about": "These values are gathered from the members' own records, and the series may have further members that aren't given here. A pair of members is compared in the methods that have both. The methods disagree on it if two put it in opposite orders, each by more than any stated margin, and it's otherwise too close to tell if one is within that margin. Signs are counted likewise. A percentage is null where the mean size is within the margin. Agreement between methods doesn't show that they're right.", "quantities": [{"quantity": "the monoclinic (P2₁/c) phase's energy over the polar phase's, in meV per formula unit", "methods_and_checks": ["DFT, from structures that the learned potential PET-MAD proposed. Each semilocal functional has its own relaxations, and any other method is a single point on those of r²SCAN+rVV10. The nearest checks against measurements follow, for r²SCAN+rVV10. The tetragonal phase's energy over the monoclinic's at 0 K, against the heats of that change in hot HfO2 and ZrO2: 28% too high on 2 values (mark 30%); the change is 98% off. This missed our marks. Whether the dopants with which one lab found a high remanent polarisation (Y, La, Sr, Ba, Nd, Sm and Er) favour polar over monoclinic HfO2, at 6.25%, more than those with a low one (Al, Ga, In, Mg, Co and Ni): 42 of 42 pairs go the right way. This met our marks. The order within either group wasn't tested. Which way HfO2's phases move with more Y, Sr, Ba, Mg or Ce, against experiment: 5 of 6 go the right way. This met our marks. The wrong one is Mg's."], "members": [{"member": "n = 0 (Zr32O64)", "r²SCAN+rVV10": -34.2, "r²SCAN": -50.4, "PBEsol": -52.7, "LDA": -39.5, "HSE06": -62.7, "RPA@r²SCAN": -39.3}, {"member": "n = 1 (Zr30InNbO64)", "r²SCAN+rVV10": -31.6, "r²SCAN": -47.4, "PBEsol": -49.6, "LDA": -36.8, "HSE06": -58.8}, {"member": "n = 2 (Zr28In2Nb2O64)", "r²SCAN+rVV10": -27.2, "r²SCAN": -42.7, "PBEsol": -44.7, "LDA": -32.1, "HSE06": -53.9}, {"member": "n = 4 (Zr24In4Nb4O64)", "r²SCAN+rVV10": -22.2, "r²SCAN": -37.3, "PBEsol": -39.8, "LDA": -28.0, "HSE06": -47.9}], "agreement": {"margin": 2.0, "all methods": {"on_each_member's_sign": {"agree": 4, "disagree": 0}, "on_each_pair's_order": {"agree": 6, "disagree": 0}}, "r²SCAN against r²SCAN+rVV10": {"on_each_member's_sign": {"agree": 4, "disagree": 0}, "on_each_pair's_order": {"agree": 6, "disagree": 0}, "mean_difference": -15.6, "mean_absolute_difference_as_percent_of_the_mean_size": 54.3, "mean_absolute_difference_in_changes_between_members_as_percent_of_their_mean_size": 8.9}, "PBEsol against r²SCAN+rVV10": {"on_each_member's_sign": {"agree": 4, "disagree": 0}, "on_each_pair's_order": {"agree": 6, "disagree": 0}, "mean_difference": -17.9, "mean_absolute_difference_as_percent_of_the_mean_size": 62.2, "mean_absolute_difference_in_changes_between_members_as_percent_of_their_mean_size": 8.4}, "LDA against r²SCAN+rVV10": {"on_each_member's_sign": {"agree": 4, "disagree": 0}, "on_each_pair's_order": {"agree": 6, "disagree": 0}, "mean_difference": -5.3, "mean_absolute_difference_as_percent_of_the_mean_size": 18.4, "mean_absolute_difference_in_changes_between_members_as_percent_of_their_mean_size": 6.9}, "HSE06 against r²SCAN+rVV10": {"on_each_member's_sign": {"agree": 4, "disagree": 0}, "on_each_pair's_order": {"agree": 6, "disagree": 0}, "mean_difference": -27.0, "mean_absolute_difference_as_percent_of_the_mean_size": 93.8, "mean_absolute_difference_in_changes_between_members_as_percent_of_their_mean_size": 22.0}}}, {"quantity": "the tetragonal (P4₂/nmc) phase's energy over the polar phase's, in meV per formula unit", "methods_and_checks": ["DFT, from structures that the learned potential PET-MAD proposed. Each semilocal functional has its own relaxations, and any other method is a single point on those of r²SCAN+rVV10. The nearest checks against measurements follow, for r²SCAN+rVV10. The tetragonal phase's energy over the monoclinic's at 0 K, against the heats of that change in hot HfO2 and ZrO2: 28% too high on 2 values (mark 30%); the change is 98% off. This missed our marks. Whether the dopants with which one lab found a high remanent polarisation (Y, La, Sr, Ba, Nd, Sm and Er) favour polar over monoclinic HfO2, at 6.25%, more than those with a low one (Al, Ga, In, Mg, Co and Ni): 42 of 42 pairs go the right way. This met our marks. The order within either group wasn't tested. Which way HfO2's phases move with more Y, Sr, Ba, Mg or Ce, against experiment: 5 of 6 go the right way. This met our marks. The wrong one is Mg's."], "members": [{"member": "n = 0 (Zr32O64)", "r²SCAN+rVV10": 26.8, "r²SCAN": 30.4, "PBEsol": 26.0, "LDA": 10.1, "HSE06": 31.7, "RPA@r²SCAN": 24.3}, {"member": "n = 1 (Zr30InNbO64)", "r²SCAN+rVV10": 25.7, "r²SCAN": 28.1, "PBEsol": 25.6, "LDA": 12.4, "HSE06": 29.3}, {"member": "n = 2 (Zr28In2Nb2O64)", "r²SCAN+rVV10": 27.4, "r²SCAN": 28.4, "PBEsol": 27.8, "LDA": 18.4, "HSE06": 29.4}, {"member": "n = 4 (Zr24In4Nb4O64)", "r²SCAN+rVV10": 19.9, "r²SCAN": 18.2, "PBEsol": 20.5, "LDA": 16.4, "HSE06": 18.1}], "agreement": {"margin": 2.0, "all methods": {"on_each_member's_sign": {"agree": 4, "disagree": 0}, "on_each_pair's_order": {"agree": 0, "disagree": 4, "too_close_to_tell": 2}}, "r²SCAN against r²SCAN+rVV10": {"on_each_member's_sign": {"agree": 4, "disagree": 0}, "on_each_pair's_order": {"agree": 3, "disagree": 0, "too_close_to_tell": 3}, "mean_difference": 1.33, "mean_absolute_difference_as_percent_of_the_mean_size": 8.7, "mean_absolute_difference_in_changes_between_members_as_percent_of_their_mean_size": 73.3}, "PBEsol against r²SCAN+rVV10": {"on_each_member's_sign": {"agree": 4, "disagree": 0}, "on_each_pair's_order": {"agree": 3, "disagree": 0, "too_close_to_tell": 3}, "mean_difference": 0.025, "mean_absolute_difference_as_percent_of_the_mean_size": 1.9, "mean_absolute_difference_in_changes_between_members_as_percent_of_their_mean_size": 19.9}, "LDA against r²SCAN+rVV10": {"on_each_member's_sign": {"agree": 4, "disagree": 0}, "on_each_pair's_order": {"agree": 0, "disagree": 2, "too_close_to_tell": 4}, "mean_difference": -10.6, "mean_absolute_difference_as_percent_of_the_mean_size": 42.6, "mean_absolute_difference_in_changes_between_members_as_percent_of_their_mean_size": 186.0}, "HSE06 against r²SCAN+rVV10": {"on_each_member's_sign": {"agree": 4, "disagree": 0}, "on_each_pair's_order": {"agree": 3, "disagree": 0, "too_close_to_tell": 3}, "mean_difference": 2.18, "mean_absolute_difference_as_percent_of_the_mean_size": 12.3, "mean_absolute_difference_in_changes_between_members_as_percent_of_their_mean_size": 91.9}}}, {"quantity": "the polar phase's gap, in eV", "methods_and_checks": ["DFT, from structures that the learned potential PET-MAD proposed. Each semilocal functional has its own relaxations, and any other method is a single point on those of r²SCAN+rVV10. The gap counts a defect's level. The nearest checks against measurements follow. The HSE06 gap, against a film of Hf0.5Zr0.5O2: 6% too high on 1 value (mark 10%). This met our marks."], "members": [{"member": "n = 0 (Zr32O64)", "r²SCAN+rVV10": 4.4, "r²SCAN": 4.4, "PBEsol": 3.87, "LDA": 3.9, "HSE06": 5.52, "G₀W₀@r²SCAN": 5.76}, {"member": "n = 1 (Zr30InNbO64)", "r²SCAN+rVV10": 3.57, "r²SCAN": 3.58, "PBEsol": 3.14, "LDA": 3.16, "HSE06": 4.66}, {"member": "n = 2 (Zr28In2Nb2O64)", "r²SCAN+rVV10": 3.6, "r²SCAN": 3.6, "PBEsol": 3.17, "LDA": 3.19, "HSE06": 4.7}, {"member": "n = 4 (Zr24In4Nb4O64)", "r²SCAN+rVV10": 3.51, "r²SCAN": 3.53, "PBEsol": 3.08, "LDA": 3.1, "HSE06": 4.61}], "agreement": {"margin": 0.03, "all methods": {"on_each_member's_sign": {"agree": 4, "disagree": 0}, "on_each_pair's_order": {"agree": 5, "disagree": 0, "too_close_to_tell": 1}}, "r²SCAN against r²SCAN+rVV10": {"on_each_member's_sign": {"agree": 4, "disagree": 0}, "on_each_pair's_order": {"agree": 5, "disagree": 0, "too_close_to_tell": 1}, "mean_difference": 0.0075, "mean_absolute_difference_as_percent_of_the_mean_size": 0.2, "mean_absolute_difference_in_changes_between_members_as_percent_of_their_mean_size": 2.6}, "PBEsol against r²SCAN+rVV10": {"on_each_member's_sign": {"agree": 4, "disagree": 0}, "on_each_pair's_order": {"agree": 5, "disagree": 0, "too_close_to_tell": 1}, "mean_difference": -0.455, "mean_absolute_difference_as_percent_of_the_mean_size": 12.1, "mean_absolute_difference_in_changes_between_members_as_percent_of_their_mean_size": 11.1}, "LDA against r²SCAN+rVV10": {"on_each_member's_sign": {"agree": 4, "disagree": 0}, "on_each_pair's_order": {"agree": 5, "disagree": 0, "too_close_to_tell": 1}, "mean_difference": -0.432, "mean_absolute_difference_as_percent_of_the_mean_size": 11.5, "mean_absolute_difference_in_changes_between_members_as_percent_of_their_mean_size": 10.0}, "HSE06 against r²SCAN+rVV10": {"on_each_member's_sign": {"agree": 4, "disagree": 0}, "on_each_pair's_order": {"agree": 5, "disagree": 0, "too_close_to_tell": 1}, "mean_difference": 1.1, "mean_absolute_difference_as_percent_of_the_mean_size": 29.2, "mean_absolute_difference_in_changes_between_members_as_percent_of_their_mean_size": 3.3}}}, {"quantity": "the barrier to uniform reversal by the tetragonal structure, in meV per formula unit", "methods_and_checks": ["DFT, from structures that the learned potential PET-MAD proposed. Each semilocal functional has its own relaxations, and any other method is a single point on those of r²SCAN+rVV10. A barrier is its top over the starting state, so it leaves out the larger climb from any lower structure on the way. Barriers have no measured values. The nearest checks against measurements follow, for r²SCAN+rVV10. The steepest slope of a uniform reversal's energy against its polarisation, on the route where it's least, against the coercive fields along c of (111) HfO2 films with Ce, Y or Zr: 7.7 times as large on 5 values (mark 50%). This missed our marks. Films switch by nuclei and moving walls."], "members": [{"member": "n = 0 (Zr32O64)", "r²SCAN+rVV10": 42.2, "r²SCAN": 40.8, "PBEsol": 41.5, "LDA": 39.0, "HSE06": 41.1, "RPA@r²SCAN": 45.6}, {"member": "n = 1 (Zr30InNbO64)", "r²SCAN+rVV10": 39.4, "r²SCAN": 37.3, "PBEsol": 39.0, "LDA": 37.8, "HSE06": 37.3}, {"member": "n = 2 (Zr28In2Nb2O64)", "r²SCAN+rVV10": 37.6, "r²SCAN": 35.3, "PBEsol": 37.5, "LDA": 36.8, "HSE06": 34.9}, {"member": "n = 4 (Zr24In4Nb4O64)", "r²SCAN+rVV10": 35.9, "r²SCAN": 33.7, "PBEsol": 35.8, "LDA": 35.8, "HSE06": 31.7}], "agreement": {"margin": 2.0, "all methods": {"on_each_member's_sign": {"agree": 4, "disagree": 0}, "on_each_pair's_order": {"agree": 2, "disagree": 0, "too_close_to_tell": 4}}, "r²SCAN against r²SCAN+rVV10": {"on_each_member's_sign": {"agree": 4, "disagree": 0}, "on_each_pair's_order": {"agree": 4, "disagree": 0, "too_close_to_tell": 2}, "mean_difference": -2.0, "mean_absolute_difference_as_percent_of_the_mean_size": 5.2, "mean_absolute_difference_in_changes_between_members_as_percent_of_their_mean_size": 13.5}, "PBEsol against r²SCAN+rVV10": {"on_each_member's_sign": {"agree": 4, "disagree": 0}, "on_each_pair's_order": {"agree": 4, "disagree": 0, "too_close_to_tell": 2}, "mean_difference": -0.325, "mean_absolute_difference_as_percent_of_the_mean_size": 0.8, "mean_absolute_difference_in_changes_between_members_as_percent_of_their_mean_size": 10.1}, "LDA against r²SCAN+rVV10": {"on_each_member's_sign": {"agree": 4, "disagree": 0}, "on_each_pair's_order": {"agree": 2, "disagree": 0, "too_close_to_tell": 4}, "mean_difference": -1.43, "mean_absolute_difference_as_percent_of_the_mean_size": 3.7, "mean_absolute_difference_in_changes_between_members_as_percent_of_their_mean_size": 48.8}, "HSE06 against r²SCAN+rVV10": {"on_each_member's_sign": {"agree": 4, "disagree": 0}, "on_each_pair's_order": {"agree": 4, "disagree": 0, "too_close_to_tell": 2}, "mean_difference": -2.53, "mean_absolute_difference_as_percent_of_the_mean_size": 6.5, "mean_absolute_difference_in_changes_between_members_as_percent_of_their_mean_size": 47.8}}}, {"quantity": "the barrier to uniform reversal across the cation planes, in meV per formula unit", "methods_and_checks": ["DFT, from structures that the learned potential PET-MAD proposed. Each semilocal functional has its own relaxations, and any other method is a single point on those of r²SCAN+rVV10. A barrier is its top over the starting state, so it leaves out the larger climb from any lower structure on the way. Barriers have no measured values. The nearest checks against measurements follow, for r²SCAN+rVV10. The steepest slope of a uniform reversal's energy against its polarisation, on the route where it's least, against the coercive fields along c of (111) HfO2 films with Ce, Y or Zr: 7.7 times as large on 5 values (mark 50%). This missed our marks. Films switch by nuclei and moving walls."], "members": [{"member": "n = 0 (Zr32O64)", "r²SCAN+rVV10": 129.1, "r²SCAN": 142.4, "PBEsol": 134.8, "LDA": 130.7, "HSE06": 163.8, "RPA@r²SCAN": 144.0}, {"member": "n = 1 (Zr30InNbO64)", "r²SCAN+rVV10": 127.8, "r²SCAN": 140.9, "PBEsol": 133.1, "LDA": 129.3, "HSE06": 161.6}, {"member": "n = 2 (Zr28In2Nb2O64)", "r²SCAN+rVV10": 122.9, "r²SCAN": 135.4, "PBEsol": 127.8, "LDA": 124.5, "HSE06": 155.1}, {"member": "n = 4 (Zr24In4Nb4O64)", "r²SCAN+rVV10": 118.9, "r²SCAN": 131.1, "PBEsol": 121.9, "LDA": 118.8, "HSE06": 149.0}], "agreement": {"margin": 2.0, "all methods": {"on_each_member's_sign": {"agree": 4, "disagree": 0}, "on_each_pair's_order": {"agree": 5, "disagree": 0, "too_close_to_tell": 1}}, "r²SCAN against r²SCAN+rVV10": {"on_each_member's_sign": {"agree": 4, "disagree": 0}, "on_each_pair's_order": {"agree": 5, "disagree": 0, "too_close_to_tell": 1}, "mean_difference": 12.8, "mean_absolute_difference_as_percent_of_the_mean_size": 10.2, "mean_absolute_difference_in_changes_between_members_as_percent_of_their_mean_size": 11.0}, "PBEsol against r²SCAN+rVV10": {"on_each_member's_sign": {"agree": 4, "disagree": 0}, "on_each_pair's_order": {"agree": 5, "disagree": 0, "too_close_to_tell": 1}, "mean_difference": 4.73, "mean_absolute_difference_as_percent_of_the_mean_size": 3.8, "mean_absolute_difference_in_changes_between_members_as_percent_of_their_mean_size": 23.9}, "LDA against r²SCAN+rVV10": {"on_each_member's_sign": {"agree": 4, "disagree": 0}, "on_each_pair's_order": {"agree": 5, "disagree": 0, "too_close_to_tell": 1}, "mean_difference": 1.15, "mean_absolute_difference_as_percent_of_the_mean_size": 1.0, "mean_absolute_difference_in_changes_between_members_as_percent_of_their_mean_size": 14.6}, "HSE06 against r²SCAN+rVV10": {"on_each_member's_sign": {"agree": 4, "disagree": 0}, "on_each_pair's_order": {"agree": 5, "disagree": 0, "too_close_to_tell": 1}, "mean_difference": 32.7, "mean_absolute_difference_as_percent_of_the_mean_size": 26.2, "mean_absolute_difference_in_changes_between_members_as_percent_of_their_mean_size": 43.4}}}, {"quantity": "the barrier on the lowest free path found, in meV per formula unit", "methods_and_checks": ["DFT, from structures that the learned potential PET-MAD proposed. Each semilocal functional has its own relaxations, and any other method is a single point on those of r²SCAN+rVV10. A barrier is its top over the starting state, so it leaves out the larger climb from any lower structure on the way. On a free path the rows of atoms needn't reverse in step, so its barrier depends on the cell's size. The main method is r²SCAN+rVV10. The other methods have only the saddle that is highest in the main one. Barriers have no measured values. The nearest checks against measurements follow, for r²SCAN+rVV10. The steepest slope of a uniform reversal's energy against its polarisation, on the route where it's least, against the coercive fields along c of (111) HfO2 films with Ce, Y or Zr: 7.7 times as large on 5 values (mark 50%). This missed our marks. Films switch by nuclei and moving walls."], "members": [{"member": "n = 0 (Zr32O64)", "note": "Its rows are in step at its top.", "r²SCAN+rVV10": 42.2, "r²SCAN": 40.8, "PBEsol": 41.6, "LDA": 38.3, "HSE06": 40.9}, {"member": "n = 1 (Zr30InNbO64)", "r²SCAN+rVV10": 36.8, "r²SCAN": 35.6, "PBEsol": 35.9, "LDA": 32.4, "HSE06": 35.2}, {"member": "n = 2 (Zr28In2Nb2O64)", "note": "Its rows are in step at its top.", "r²SCAN+rVV10": 36.1, "r²SCAN": 33.8, "PBEsol": 35.8, "LDA": 34.4, "HSE06": 33.2}, {"member": "n = 4 (Zr24In4Nb4O64)", "r²SCAN+rVV10": 26.6, "r²SCAN": 21.9, "PBEsol": 25.6, "LDA": 28.2, "HSE06": 19.2}], "agreement": {"margin": 2.0, "all methods": {"on_each_member's_sign": {"agree": 4, "disagree": 0}, "on_each_pair's_order": {"agree": 5, "disagree": 0, "too_close_to_tell": 1}}, "r²SCAN against r²SCAN+rVV10": {"on_each_member's_sign": {"agree": 4, "disagree": 0}, "on_each_pair's_order": {"agree": 5, "disagree": 0, "too_close_to_tell": 1}, "mean_difference": -2.4, "mean_absolute_difference_as_percent_of_the_mean_size": 6.8, "mean_absolute_difference_in_changes_between_members_as_percent_of_their_mean_size": 24.0}, "PBEsol against r²SCAN+rVV10": {"on_each_member's_sign": {"agree": 4, "disagree": 0}, "on_each_pair's_order": {"agree": 5, "disagree": 0, "too_close_to_tell": 1}, "mean_difference": -0.7, "mean_absolute_difference_as_percent_of_the_mean_size": 2.0, "mean_absolute_difference_in_changes_between_members_as_percent_of_their_mean_size": 5.1}, "LDA against r²SCAN+rVV10": {"on_each_member's_sign": {"agree": 4, "disagree": 0}, "on_each_pair's_order": {"agree": 5, "disagree": 0, "too_close_to_tell": 1}, "mean_difference": -2.1, "mean_absolute_difference_as_percent_of_the_mean_size": 8.2, "mean_absolute_difference_in_changes_between_members_as_percent_of_their_mean_size": 42.5}, "HSE06 against r²SCAN+rVV10": {"on_each_member's_sign": {"agree": 4, "disagree": 0}, "on_each_pair's_order": {"agree": 5, "disagree": 0, "too_close_to_tell": 1}, "mean_difference": -3.3, "mean_absolute_difference_as_percent_of_the_mean_size": 9.3, "mean_absolute_difference_in_changes_between_members_as_percent_of_their_mean_size": 41.3}}}, {"quantity": "the polarisation that reverses by the tetragonal structure, in μC/cm²", "methods_and_checks": ["DFT, from structures that the learned potential PET-MAD proposed. Each semilocal functional has its own relaxations, and any other method is a single point on those of r²SCAN+rVV10. The nearest checks against measurements follow, for r²SCAN+rVV10. The polarisation by the tetragonal route, against spontaneous ones inferred from Y-doped HfO2 films: 12% off on 3 values (mark 20%). This met our marks. That polarisation, against √3 times the remanent one of (111) HfO2 films with Ce, Y or Zr: 2.1 times as large on 5 values (mark 20%); the changes are 46% off; 2 of 2 go the right way. This missed our marks. A remanent value counts only the part of a film that is polar and switches."], "members": [{"member": "n = 0 (Zr32O64)", "r²SCAN+rVV10": 53.7, "r²SCAN": 51.7, "PBEsol": 54.5, "LDA": 56.4}, {"member": "n = 1 (Zr30InNbO64)", "r²SCAN+rVV10": 53.5, "r²SCAN": 51.3, "PBEsol": 54.2, "LDA": 56.4}, {"member": "n = 2 (Zr28In2Nb2O64)", "r²SCAN+rVV10": 53.6, "r²SCAN": 51.2, "PBEsol": 54.2, "LDA": 56.5}, {"member": "n = 4 (Zr24In4Nb4O64)", "r²SCAN+rVV10": 52.9, "r²SCAN": 49.4, "PBEsol": 53.2, "LDA": 56.2}], "agreement": {"margin": 0.3, "all methods": {"on_each_member's_sign": {"agree": 4, "disagree": 0}, "on_each_pair's_order": {"agree": 0, "disagree": 0, "too_close_to_tell": 6}}, "r²SCAN against r²SCAN+rVV10": {"on_each_member's_sign": {"agree": 4, "disagree": 0}, "on_each_pair's_order": {"agree": 3, "disagree": 0, "too_close_to_tell": 3}, "mean_difference": -2.53, "mean_absolute_difference_as_percent_of_the_mean_size": 4.7, "mean_absolute_difference_in_changes_between_members_as_percent_of_their_mean_size": 188.0}, "PBEsol against r²SCAN+rVV10": {"on_each_member's_sign": {"agree": 4, "disagree": 0}, "on_each_pair's_order": {"agree": 3, "disagree": 0, "too_close_to_tell": 3}, "mean_difference": 0.6, "mean_absolute_difference_as_percent_of_the_mean_size": 1.1, "mean_absolute_difference_in_changes_between_members_as_percent_of_their_mean_size": 64.0}, "LDA against r²SCAN+rVV10": {"on_each_member's_sign": {"agree": 4, "disagree": 0}, "on_each_pair's_order": {"agree": 0, "disagree": 0, "too_close_to_tell": 6}, "mean_difference": 2.95, "mean_absolute_difference_as_percent_of_the_mean_size": 5.5, "mean_absolute_difference_in_changes_between_members_as_percent_of_their_mean_size": 72.0}}}, {"quantity": "the polarisation that reverses across the cation planes, in μC/cm²", "methods_and_checks": ["DFT, from structures that the learned potential PET-MAD proposed. Each semilocal functional has its own relaxations, and any other method is a single point on those of r²SCAN+rVV10. The nearest checks against measurements follow, for r²SCAN+rVV10. The polarisation by the tetragonal route, against spontaneous ones inferred from Y-doped HfO2 films: 12% off on 3 values (mark 20%). This met our marks. That polarisation, against √3 times the remanent one of (111) HfO2 films with Ce, Y or Zr: 2.1 times as large on 5 values (mark 20%); the changes are 46% off; 2 of 2 go the right way. This missed our marks. A remanent value counts only the part of a film that is polar and switches."], "members": [{"member": "n = 0 (Zr32O64)", "r²SCAN+rVV10": 66.5, "r²SCAN": 67.8, "PBEsol": 66.2, "LDA": 66.1}, {"member": "n = 1 (Zr30InNbO64)", "r²SCAN+rVV10": 66.8, "r²SCAN": 68.3, "PBEsol": 66.5, "LDA": 66.3}, {"member": "n = 2 (Zr28In2Nb2O64)", "r²SCAN+rVV10": 66.8, "r²SCAN": 68.5, "PBEsol": 66.6, "LDA": 66.2}, {"member": "n = 4 (Zr24In4Nb4O64)", "r²SCAN+rVV10": 67.3, "r²SCAN": 69.8, "PBEsol": 67.4, "LDA": 66.5}], "agreement": {"margin": 0.3, "all methods": {"on_each_member's_sign": {"agree": 4, "disagree": 0}, "on_each_pair's_order": {"agree": 1, "disagree": 0, "too_close_to_tell": 5}}, "r²SCAN against r²SCAN+rVV10": {"on_each_member's_sign": {"agree": 4, "disagree": 0}, "on_each_pair's_order": {"agree": 3, "disagree": 0, "too_close_to_tell": 3}, "mean_difference": 1.75, "mean_absolute_difference_as_percent_of_the_mean_size": 2.6, "mean_absolute_difference_in_changes_between_members_as_percent_of_their_mean_size": 158.3}, "PBEsol against r²SCAN+rVV10": {"on_each_member's_sign": {"agree": 4, "disagree": 0}, "on_each_pair's_order": {"agree": 3, "disagree": 0, "too_close_to_tell": 3}, "mean_difference": -0.175, "mean_absolute_difference_as_percent_of_the_mean_size": 0.3, "mean_absolute_difference_in_changes_between_members_as_percent_of_their_mean_size": 54.2}, "LDA against r²SCAN+rVV10": {"on_each_member's_sign": {"agree": 4, "disagree": 0}, "on_each_pair's_order": {"agree": 1, "disagree": 0, "too_close_to_tell": 5}, "mean_difference": -0.575, "mean_absolute_difference_as_percent_of_the_mean_size": 0.9, "mean_absolute_difference_in_changes_between_members_as_percent_of_their_mean_size": 54.2}}}]}